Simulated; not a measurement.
{"formula": "AlH3", "space_group": "R-3c", "property": "relaxed structure and ground state", "method": {"name": "r²SCAN", "program": "dft", "in_general": "The crystal is relaxed with density functional theory in a plane-wave PAW code, using r²SCAN, a meta-GGA functional, with spin. DFT starts from a learned potential's guess (PET-MAD or PET-OMat) where that lies near the starting structure, and from the starting structure too where the guess goes far. A few collinear magnetic orders are tried wherever a moment survives, and the relaxation keeps the starting symmetry unless such an order lowers it. All this is at 0 K, for perfectly ordered crystals, without zero-point energy, spin–orbit coupling, a Hubbard U or long-range dispersion forces."}, "values": {"volume_Å3_per_atom": 8.34, "density_g_per_cm3": 1.49, "formation_energy_eV_per_atom": -0.068, "cohesive_energy_eV_per_atom": 2.72, "band_gap_eV": 3.01, "least_direct_gap_eV": 3.12, "magnetic_order": "none"}, "structure": {"cell": {"a": 4.434, "c": 11.761}, "sites": [["Al", "6b", 0, 0, 0], ["H", "18e", 0.3728, 0, 0.25]], "relaxed_in": "r²SCAN", "starting_structure": "a calculated one from the Materials Project", "before_relaxation": {"space_group": "R-3c", "cell": {"a": 4.407, "c": 11.711}, "sites": [["Al", "6b", 0, 0, 0], ["H", "18e", 0.3674, 0, 0.25]]}}, "notes_on_the_results": {"notes": ["Relaxed AlH₃: space group R-3c, 8 atoms in the primitive cell, 8.34 Å³ per atom, 1.49 g/cm³", "Neighbours: Al has 6 H at 1.71 Å [AlH₆ octahedron]. H has 2 Al at 1.71 Å (141° apart). The shortest Al–Al distance is 3.22 Å.", "Formation energy: −0.068 eV per atom, from fcc Al (space group Fm-3m) and H₂ molecules.", "Cohesive energy: 2.72 eV per atom, from free atoms. The elements' own are Al 3.59, H 2.34.", "Magnetism: no moments survive from a start with parallel spins.", "Band gap (r²SCAN): 3.01 eV, indirect, from a point near k = (0.04, 0.26, 0.79) to Γ. The least direct gap is 3.12 eV, at Γ. Here k is in the reciprocal axes of the conventional cell."]}, "run_times": {"this_calculation": ["r²SCAN single point, 2 runs (8 atoms): 4 s (5×5×5 k-mesh, spin-polarised) and 5 s (9×9×9 k-mesh) on 4 vCPUs (AMD EPYC).", "r²SCAN relaxation (8 atoms, 5×5×5 k-mesh, 6 steps): 6 s on 4 vCPUs (AMD EPYC).", "r²SCAN single point with band energies, 3 runs (8 atoms, 5×5×5 k-mesh): from 4 s (bands at 14 k-points) to 5 s (bands at 15 k-points) on 4 vCPUs (AMD EPYC), summing to 14 s.", "Together these used 1.9 vCPU-minutes."]}}